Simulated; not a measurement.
{"series": "Core levels of the products of the adsorption of MeOH on bare oxides", "what_changes": "the oxide", "about": "These values are gathered from the members' own records, and the series may have further members that aren't given here. A pair of members is compared in the methods that have both. The methods disagree on it if two put it in opposite orders, each by more than any stated margin, and it's otherwise too close to tell if one is within that margin. Signs are counted likewise. A percentage is null where the mean size is within the margin. Agreement between methods doesn't show that they're right.", "quantities": [{"quantity": "O 1s binding energy from the clean face's vacuum level, in eV", "methods_and_checks": ["Plane-wave PAW DFT in VASP 6.6.1, as the difference of total energies with and without a core hole, corrected on a surface for the hole's periodic images. Each functional takes the same structure, which r²SCAN+rVV10 in our DFT code relaxed, mostly from a learned potential's proposal. Each element's binding energies are tied to one measured line, so the functionals' agreement on their size shows little, and it's their changes between members that test them. The runs have a frozen core, and on our test molecules r²SCAN's 2p shifts of Al, Si, P and S were on average 6 to 7% larger than all-electron PySCF's, by up to 0.6 eV, and some metals' were off by as large a share or more. A small shift whose initial- and final-state parts nearly cancel can be off by a larger one. A member with unlike atoms of an element gives the sort that its note names. Unless the quantity names an element, that atom can be of another element from one member to the next, as the one that binds comes first. Outside metals each face has its own zero, its vacuum level, so a change of binding energy between faces includes that of their potentials, and spectra wouldn't show it as it stands. Members can differ in their site and coverage, and their own records have the known errors."], "members": [{"member": "bare bixbyite Y₂O₃(111)", "note": "1s of O in CH3O, bonded to C, and to 2 Y of the surface; its sort is unchecked against measurements", "r²SCAN": 535.61, "HSE06": 535.56, "PBEsol": 535.73}, {"member": "bare hexagonal La₂O₃(0001)", "note": "1s of O in CH3O, bonded to C, and to 3 La of the surface; its own record has a doubt; its sort is unchecked against measurements. Its energy was slow to settle, as La₂O₃'s is without a hole too.", "r²SCAN": 535.03, "HSE06": 534.99, "PBEsol": 535.2}], "agreement": {"margin": 0.1, "all methods": {"on_each_member's_sign": {"agree": 2, "disagree": 0}, "on_each_pair's_order": {"agree": 1, "disagree": 0}}, "HSE06 against r²SCAN": {"on_each_member's_sign": {"agree": 2, "disagree": 0}, "on_each_pair's_order": {"agree": 1, "disagree": 0}, "mean_difference": -0.045, "mean_absolute_difference_as_percent_of_the_mean_size": 0.0, "mean_absolute_difference_in_changes_between_members_as_percent_of_their_mean_size": 1.7}, "PBEsol against r²SCAN": {"on_each_member's_sign": {"agree": 2, "disagree": 0}, "on_each_pair's_order": {"agree": 1, "disagree": 0}, "mean_difference": 0.145, "mean_absolute_difference_as_percent_of_the_mean_size": 0.0, "mean_absolute_difference_in_changes_between_members_as_percent_of_their_mean_size": 8.6}}}, {"quantity": "shift from free MeOH's O bonded to H and C, in eV", "methods_and_checks": ["Plane-wave PAW DFT in VASP 6.6.1, as the difference of total energies with and without a core hole, corrected on a surface for the hole's periodic images. Each functional takes the same structure, which r²SCAN+rVV10 in our DFT code relaxed, mostly from a learned potential's proposal. Each element's binding energies are tied to one measured line, so the functionals' agreement on their size shows little, and it's their changes between members that test them. The runs have a frozen core, and on our test molecules r²SCAN's 2p shifts of Al, Si, P and S were on average 6 to 7% larger than all-electron PySCF's, by up to 0.6 eV, and some metals' were off by as large a share or more. A small shift whose initial- and final-state parts nearly cancel can be off by a larger one. A member with unlike atoms of an element gives the sort that its note names. Unless the quantity names an element, that atom can be of another element from one member to the next, as the one that binds comes first. Outside metals each face has its own zero, its vacuum level, so a change of binding energy between faces includes that of their potentials, and spectra wouldn't show it as it stands. Members can differ in their site and coverage, and their own records have the known errors."], "members": [{"member": "bare bixbyite Y₂O₃(111)", "note": "1s of O in CH3O, bonded to C, and to 2 Y of the surface; counted from free MeOH's O bonded to H and C; its sort is unchecked against measurements", "r²SCAN": -3.49, "HSE06": -3.54, "PBEsol": -3.45}, {"member": "bare hexagonal La₂O₃(0001)", "note": "1s of O in CH3O, bonded to C, and to 3 La of the surface; counted from free MeOH's O bonded to H and C; its own record has a doubt; its sort is unchecked against measurements. Its energy was slow to settle, as La₂O₃'s is without a hole too.", "r²SCAN": -4.07, "HSE06": -4.11, "PBEsol": -3.98}], "agreement": {"margin": 0.1, "all methods": {"on_each_member's_sign": {"agree": 2, "disagree": 0}, "on_each_pair's_order": {"agree": 1, "disagree": 0}}, "HSE06 against r²SCAN": {"on_each_member's_sign": {"agree": 2, "disagree": 0}, "on_each_pair's_order": {"agree": 1, "disagree": 0}, "mean_difference": -0.045, "mean_absolute_difference_as_percent_of_the_mean_size": 1.2, "mean_absolute_difference_in_changes_between_members_as_percent_of_their_mean_size": 1.7}, "PBEsol against r²SCAN": {"on_each_member's_sign": {"agree": 2, "disagree": 0}, "on_each_pair's_order": {"agree": 1, "disagree": 0}, "mean_difference": 0.065, "mean_absolute_difference_as_percent_of_the_mean_size": 1.7, "mean_absolute_difference_in_changes_between_members_as_percent_of_their_mean_size": 8.6}}}, {"quantity": "C 1s binding energy from the clean face's vacuum level, in eV", "methods_and_checks": ["Plane-wave PAW DFT in VASP 6.6.1, as the difference of total energies with and without a core hole, corrected on a surface for the hole's periodic images. Each functional takes the same structure, which r²SCAN+rVV10 in our DFT code relaxed, mostly from a learned potential's proposal. Each element's binding energies are tied to one measured line, so the functionals' agreement on their size shows little, and it's their changes between members that test them. The runs have a frozen core, and on our test molecules r²SCAN's 2p shifts of Al, Si, P and S were on average 6 to 7% larger than all-electron PySCF's, by up to 0.6 eV, and some metals' were off by as large a share or more. A small shift whose initial- and final-state parts nearly cancel can be off by a larger one. A member with unlike atoms of an element gives the sort that its note names. Unless the quantity names an element, that atom can be of another element from one member to the next, as the one that binds comes first. Outside metals each face has its own zero, its vacuum level, so a change of binding energy between faces includes that of their potentials, and spectra wouldn't show it as it stands. Members can differ in their site and coverage, and their own records have the known errors."], "members": [{"member": "bare bixbyite Y₂O₃(111)", "note": "1s of C in CH3O, bonded to 3 H and O; its sort is unchecked against measurements", "r²SCAN": 291.29, "HSE06": 291.32, "PBEsol": 291.2}, {"member": "bare hexagonal La₂O₃(0001)", "note": "1s of C in CH3O, bonded to 3 H and O, and to La of the surface; its own record has a doubt; its sort is unchecked against measurements. Its energy was slow to settle, as La₂O₃'s is without a hole too.", "r²SCAN": 290.78, "HSE06": 290.82, "PBEsol": 290.73}], "agreement": {"margin": 0.1, "all methods": {"on_each_member's_sign": {"agree": 2, "disagree": 0}, "on_each_pair's_order": {"agree": 1, "disagree": 0}}, "HSE06 against r²SCAN": {"on_each_member's_sign": {"agree": 2, "disagree": 0}, "on_each_pair's_order": {"agree": 1, "disagree": 0}, "mean_difference": 0.035, "mean_absolute_difference_as_percent_of_the_mean_size": 0.0, "mean_absolute_difference_in_changes_between_members_as_percent_of_their_mean_size": 2.0}, "PBEsol against r²SCAN": {"on_each_member's_sign": {"agree": 2, "disagree": 0}, "on_each_pair's_order": {"agree": 1, "disagree": 0}, "mean_difference": -0.07, "mean_absolute_difference_as_percent_of_the_mean_size": 0.0, "mean_absolute_difference_in_changes_between_members_as_percent_of_their_mean_size": 7.8}}}, {"quantity": "shift from free MeOH's C bonded to 3 H and O, in eV", "methods_and_checks": ["Plane-wave PAW DFT in VASP 6.6.1, as the difference of total energies with and without a core hole, corrected on a surface for the hole's periodic images. Each functional takes the same structure, which r²SCAN+rVV10 in our DFT code relaxed, mostly from a learned potential's proposal. Each element's binding energies are tied to one measured line, so the functionals' agreement on their size shows little, and it's their changes between members that test them. The runs have a frozen core, and on our test molecules r²SCAN's 2p shifts of Al, Si, P and S were on average 6 to 7% larger than all-electron PySCF's, by up to 0.6 eV, and some metals' were off by as large a share or more. A small shift whose initial- and final-state parts nearly cancel can be off by a larger one. A member with unlike atoms of an element gives the sort that its note names. Unless the quantity names an element, that atom can be of another element from one member to the next, as the one that binds comes first. Outside metals each face has its own zero, its vacuum level, so a change of binding energy between faces includes that of their potentials, and spectra wouldn't show it as it stands. Members can differ in their site and coverage, and their own records have the known errors."], "members": [{"member": "bare bixbyite Y₂O₃(111)", "note": "1s of C in CH3O, bonded to 3 H and O; counted from free MeOH's C bonded to 3 H and O; its sort is unchecked against measurements", "r²SCAN": -1.21, "HSE06": -1.2, "PBEsol": -1.28}, {"member": "bare hexagonal La₂O₃(0001)", "note": "1s of C in CH3O, bonded to 3 H and O, and to La of the surface; counted from free MeOH's C bonded to 3 H and O; its own record has a doubt; its sort is unchecked against measurements. Its energy was slow to settle, as La₂O₃'s is without a hole too.", "r²SCAN": -1.72, "HSE06": -1.7, "PBEsol": -1.75}], "agreement": {"margin": 0.1, "all methods": {"on_each_member's_sign": {"agree": 2, "disagree": 0}, "on_each_pair's_order": {"agree": 1, "disagree": 0}}, "HSE06 against r²SCAN": {"on_each_member's_sign": {"agree": 2, "disagree": 0}, "on_each_pair's_order": {"agree": 1, "disagree": 0}, "mean_difference": 0.015, "mean_absolute_difference_as_percent_of_the_mean_size": 1.0, "mean_absolute_difference_in_changes_between_members_as_percent_of_their_mean_size": 2.0}, "PBEsol against r²SCAN": {"on_each_member's_sign": {"agree": 2, "disagree": 0}, "on_each_pair's_order": {"agree": 1, "disagree": 0}, "mean_difference": -0.05, "mean_absolute_difference_as_percent_of_the_mean_size": 3.4, "mean_absolute_difference_in_changes_between_members_as_percent_of_their_mean_size": 7.8}}}, {"quantity": "shift from the substrate's own line, of a surface atom that the species has changed, in eV", "methods_and_checks": ["Plane-wave PAW DFT in VASP 6.6.1, as the difference of total energies with and without a core hole, corrected on a surface for the hole's periodic images. Each functional takes the same structure, which r²SCAN+rVV10 in our DFT code relaxed, mostly from a learned potential's proposal. Each element's binding energies are tied to one measured line, so the functionals' agreement on their size shows little, and it's their changes between members that test them. The runs have a frozen core, and on our test molecules r²SCAN's 2p shifts of Al, Si, P and S were on average 6 to 7% larger than all-electron PySCF's, by up to 0.6 eV, and some metals' were off by as large a share or more. A small shift whose initial- and final-state parts nearly cancel can be off by a larger one. A member with unlike atoms of an element gives the sort that its note names. Unless the quantity names an element, that atom can be of another element from one member to the next, as the one that binds comes first. Outside metals each face has its own zero, its vacuum level, so a change of binding energy between faces includes that of their potentials, and spectra wouldn't show it as it stands. Members can differ in their site and coverage, and their own records have the known errors."], "members": [{"member": "bare bixbyite Y₂O₃(111)", "note": "3d5/2 of surface Y bonded to 5 O, and to O of the species; its sort is unchecked against measurements", "r²SCAN": 0.3, "HSE06": 0.31, "PBEsol": 0.28}, {"member": "bare hexagonal La₂O₃(0001)", "note": "1s of surface O bonded to H and 3 La; its own record has a doubt; its sort is unchecked against measurements. Its energy was slow to settle, as La₂O₃'s is without a hole too.", "r²SCAN": 2.15, "HSE06": 2.21, "PBEsol": 1.94}], "agreement": {"margin": 0.1, "all methods": {"on_each_member's_sign": {"agree": 2, "disagree": 0}, "on_each_pair's_order": {"agree": 1, "disagree": 0}}, "HSE06 against r²SCAN": {"on_each_member's_sign": {"agree": 2, "disagree": 0}, "on_each_pair's_order": {"agree": 1, "disagree": 0}, "mean_difference": 0.035, "mean_absolute_difference_as_percent_of_the_mean_size": 2.9, "mean_absolute_difference_in_changes_between_members_as_percent_of_their_mean_size": 2.7}, "PBEsol against r²SCAN": {"on_each_member's_sign": {"agree": 2, "disagree": 0}, "on_each_pair's_order": {"agree": 1, "disagree": 0}, "mean_difference": -0.115, "mean_absolute_difference_as_percent_of_the_mean_size": 9.4, "mean_absolute_difference_in_changes_between_members_as_percent_of_their_mean_size": 10.3}}}]}